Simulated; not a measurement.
{"formula": "NaTlRuF6", "space_group": "P312", "property": "orbital make-up of the electronic states", "method": {"name": "r²SCAN, with Löwdin's projections of the states", "program": "our DFT code", "known_error": "In our tests on 61 crystals, our DFT code and VASP agreed within 0.05 eV on a centre and 1 point on a share nine times in ten, but another choice of orbitals often changes a share by 10 to 60% of itself, and typically moves a centre by 0.1 eV, or by 0.3 for an early metal's d and 0.7 for a metal's p."}, "notes": ["Our DFT code projects the states on free atoms' orbitals, made orthogonal by Löwdin's method, and our own script averages over energy, so counts and shares are approximate.", "A shell's centre is the mean energy of the middle 80% of its filled states, over all its element's atoms, and its marks are the means around their 10% and 90% points. Its count includes its share of the bonds, so a formally empty shell has one too.", "What a shell has below the lowest energy that is counted, as in the 2s bands of N, O and F, is left out, so its count can be short.", "Energies are from the valence-band top, and states are counted down to −12 eV, or −17 for Tl 6s. A shell may have gaps between its marks, so its centre is a mean and needn't be a level. Weight in a distant band can pull a mark far out, and the centre too.", "The shares of the highest filled and the lowest empty state are means over any states that are degenerate with them. Those within 0.3 eV can differ, since a flatter band nearby can outweigh that state.", "The rest of the states lies in shells that aren't named, such as most elements' outer s, or in no orbital, as between the atoms. Most metals' empty p shells aren't projected on, so their neighbours' counts and shares take in part of that weight.", "These states are calculated without spin–orbit coupling, which would split Tl 6p.", "The remaining notes are on the crystal's structure and ground state.", "The magnetic orders were compared without spin–orbit coupling, which is strong on Ru, and can change which is lowest.", "r²SCAN can choose the wrong magnetic order, or give one to a crystal that really has none."], "caution": "The crystal's structure or ground state is in some doubt; see the notes after the results.", "values": {"filled_shells": {"Tl 6s": {"electrons_per_atom": 1.9, "centre_eV": -3.19, "lower_mark_eV": -6.2, "upper_mark_eV": -2.1}, "Tl 6p": {"electrons_per_atom": 0.3, "centre_eV": -5.06, "lower_mark_eV": -7.0, "upper_mark_eV": -2.3}, "Ru 4d": {"electrons_per_atom": 5.6, "centre_eV": -4.13, "lower_mark_eV": -7.2, "upper_mark_eV": -0.3}, "F 2p": {"electrons_per_atom": 5.6, "centre_eV": -4.86, "lower_mark_eV": -6.7, "upper_mark_eV": -3.4}}, "shares_within_0.3_eV_of_the_valence_band_top_percent": {"Ru 4d": 70, "F 2p": 26, "Tl 6p": 1, "Tl 6s": 1, "the rest": 2}, "shares_within_0.3_eV_of_the_conduction_band_bottom_percent": {"Ru 4d": 75, "F 2p": 22, "Tl 6p": 1, "the rest": 2}, "shares_of_the_highest_filled_state_percent": {"Ru 4d": 69, "F 2p": 29, "Tl 6s": 1, "the rest": 1}, "shares_of_the_lowest_empty_state_percent": {"Ru 4d": 76, "F 2p": 19, "Tl 6p": 3, "the rest": 2}, "other_spins_edge_below_the_valence_band_top_eV": 0.68, "other_spins_edge_above_the_conduction_band_bottom_eV": 1.66, "top_and_bottom_have_opposite_spins": false}, "structure": {"cell": {"a": 5.679, "c": 5.793}, "sites": [["Na", "1a", 0, 0, 0], ["Tl", "1d", "1/3", "2/3", 0.5], ["Ru", "1e", "2/3", "1/3", 0], ["F", "6l", 0.3818, 0.0603, 0.81]], "relaxed_in": "r²SCAN", "starting_structure": "a calculated one from the Alexandria database"}, "ground_state": {"method": "r²SCAN", "program": "our DFT code", "energy_above_hull_meV_per_atom": 28, "magnetic_order": "ferromagnetic", "kind_of_order_is_decided_in_this_method": false}, "notes_on_the_results": {"notes": ["The remaining notes are on the crystal's structure and ground state.", "The magnetic order is undecided, since the lowest states are too close to rank with confidence.", "A distortion to a lower symmetry strains the crystal by up to 0.6% and shifts atoms by up to 0.04 Å, which is averaged out in the structure that is given.", "Without a U, the gap in r²SCAN of a compound with moments on an open d shell can be several times too narrow."]}, "run_times": {"this_property": ["Our DFT code, r²SCAN single point with density of states (9 atoms, 180 k-points, 1,210-point k-mesh for the density of states, spin-polarised): 92 s on 16 vCPUs (Intel Xeon)."]}}